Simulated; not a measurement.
{"step": "CCH2CHC* → CCHCHC* + H*", "face": "Rh(211)", "about": "Part of a network of reactions for the thermal atomic layer deposition of Rh on itself. The slab was cut from the crystal at rev-vdW-DF2's lattice (a = 3.811 Å), and is 8.4 Å thick, with its lowest 50% of atoms held. It has (111) terraces three atoms wide, between (100) steps. In rev-vdW-DF2's tests of this slab with Cl, CO and an adatom, a finer k-mesh than the energies' moved an energy of adsorption by up to 0.02 eV (1.3%), a wider cell (where the site was the same) by 0.006 eV (0.4%), and more held layers by 0.03 eV (1.7%), where the percentages are of those energies' mean size. The clean slab has no moment in rev-vdW-DF2, but r²SCAN+rVV10 has a magnetic state that is 2 meV an atom lower, which isn't used.", "method": "Plane-wave PAW DFT in our DFT code. rev-vdW-DF2 made the structures and vibrations, from starts that learned potentials proposed, and r²SCAN+rVV10, optB88-vdW and RPBE are single points on those structures. optB88-vdW is close kin to rev-vdW-DF2, so their agreement shows little, and RPBE has no dispersion, so it binds large fragments too weakly. A star marks what is adsorbed. Each fragment is alone in its cell on a clean face, where a film that grows is crowded and rough. Energies are electronic, with no zero-point energy unless they say so. The slab is Rh72, with its lowest 36 atoms held, in a cell of 1.07 nm² by 25 Å, with a dipole correction. Its k-mesh is 2×2 shifted for structures and 3×3 for energies, which are extrapolated from a Gaussian smearing of 0.2 eV. Each energy had a search for lower electronic states. rev-vdW-DF2's also tested for a magnet, and the other methods have spin only where it found one. Wavenumbers are with the slab held still, so by the reduced mass the stretch of a bond to one of its atoms is too low, by up to about half where that atom is much the lighter. Reactants and products are each at their lowest found, and apart, from runs that aren't among those timed here. Atoms count as bonded within 1.22 times the sum of their covalent radii plus 0.1 Å, and hollows of different stacking aren't told apart.", "search": "The learned potential PET-MAD began 18 scans and 40 guesses with the bonds half made, and refined the lowest, which it also tried at 24 other places. Another learned potential climbed from 32 copies of the lowest tops. DFT tried 3 of the lowest paths, and a lower one may exist. Moves between sites and conformers are taken to be faster than the step. One calculator jumped between all these structures, which is the likely cause of any warning on its trajectory's energy.", "known_errors": ["Against 15 barriers of small molecules on Ru, Rh, Ir and NiAl, derived from measurements (three are those of functionals that match molecular beams, one of them RPBE), the mean absolute error was 0.41 eV (46% of the mean size) in rev-vdW-DF2, 0.50 (55%) in r²SCAN+rVV10, 0.35 (39%) in optB88-vdW and 0.16 (18%) in RPBE. On average rev-vdW-DF2 put the 7 from the gas 0.56 eV (77%) too low, the 5 splittings on the surface 0.29 eV (31%) too low and the 3 recombinations 0.28 eV (22%) too high. In rev-vdW-DF2, 29 differences between them of over 0.2 eV (0.87 on average) were 58% off, and 86% had the right sign. So rev-vdW-DF2 missed our pass mark (0.2 eV and 25%, with differences under 50% off and 85% right in sign). RPBE met it. Trends between faces are barely tested. No measured case had a halogen, a precursor or a large ligand, or was on Mo or a silicide.", "A random 162 steps were searched again on PET-MAD alone, about three times as hard and from another seed. In rev-vdW-DF2 its top was over 0.1 eV lower (about 14% of a typical barrier) in 24, and that much higher in 11. Only 10 of the lower ones were converged saddles that lead to the products, and those were at most 0.5 eV lower.", "As a test of the program alone, VASP made r²SCAN+rVV10 single points on the same structures for 1099 steps of smaller fragments without spin. Its barriers differed from our DFT code's by a mean 0.004 eV (0.6% of their mean size), and by at most 0.03."], "outcome": "The top is a saddle that was converged on DFT's forces, with a negative curvature along its mode. DFT relaxations from its two sides gave the structures before and after it. Those could stop at 0.05 eV/Å, so either may be a shelf and no true minimum.", "top_above_the_reactants_eV": {"rev-vdW-DF2": 0.63, "r²SCAN+rVV10": 0.62, "optB88-vdW": 0.74, "RPBE": 0.75, "range": "0.13 eV, 19% of their mean size (0.12 eV without RPBE)"}, "reaction_energy_eV": {"rev-vdW-DF2": -0.33, "r²SCAN+rVV10": -0.41, "optB88-vdW": -0.25, "RPBE": -0.19, "range": "0.22 eV, 75% of their mean size (0.16 eV without RPBE)", "signs": "agree"}, "rates": {"about": "By transition-state theory, at kT/h over the highest in free energy of the top and the two sides, with no tunnelling, diffusion or count of equivalent paths. Where two fragments meet, a constant is per site, and is to be multiplied by both coverages. The adsorbate's atoms vibrate harmonically on a rigid slab, with imaginary modes and those under 50 cm⁻¹ raised to that, which understates the entropy of what is loosely bound.", "°C": [200, 300, 400], "forward": {"rev-vdW-DF2_zero_point_change_to_the_top_eV": -0.18, "rev-vdW-DF2_prefactor_over_the_top_at_300_°C_per_s": "6.9e+12", "log10_rate_constant_per_s": {"rev-vdW-DF2": [8.0, 8.9, 9.6], "r²SCAN+rVV10": [8.1, 9.0, 9.6], "optB88-vdW": [6.8, 8.0, 8.7], "RPBE": [6.7, 7.8, 8.6], "range": [1.4, 1.2, 1.0], "range_without_RPBE": [1.3, 1.0, 0.9]}}, "backward": {"rev-vdW-DF2_zero_point_change_to_the_top_eV": -0.04, "rev-vdW-DF2_prefactor_over_the_top_at_300_°C_per_s": "7.6e+12", "log10_rate_constant_per_s": {"rev-vdW-DF2": [3.0, 4.8, 6.0], "r²SCAN+rVV10": [2.3, 4.2, 5.5], "optB88-vdW": [2.7, 4.5, 5.8], "RPBE": [3.2, 4.9, 6.1], "range": [0.9, 0.7, 0.6], "range_without_RPBE": [0.7, 0.6, 0.5]}}}, "in_rev-vdW-DF2": {"apart": {"CCH2CHC*": "C to 3 Rh (×2); C to 1 Rh", "CCHCHC*": "C to 3 Rh (×2); C to 1 Rh (×2)", "H*": "H to 2 Rh"}, "along_the_path": {"before": {"eV_against_the_top_on_the_structures_mesh": -0.49, "parting_C4–H5_Å": 1.1, "bonded": "C to 4 Rh; C to 1 Rh; C to 3 Rh"}, "top": {"eV_against_the_top_on_the_structures_mesh": 0.0, "parting_C4–H5_Å": 1.41, "bonded": "C to 4 Rh; C to 1 Rh (×2); H to 2 Rh; C to 3 Rh"}, "after": {"eV_against_the_top_on_the_structures_mesh": -0.87, "parting_C4–H5_Å": 3.15, "bonded": "C to 4 Rh; C to 1 Rh (×2); H to 3 Rh; C to 3 Rh"}}, "at_the_top": {"bonds_to_the_slab_Å": {"C1–Rh(s)": [2.07, 2.12, 2.12, 2.16], "C2–Rh(s)": [2.17], "C4–Rh(s)": [2.46], "H5–Rh(s)": [1.87, 1.95], "C7–Rh(s)": [1.97, 2.0, 2.01]}, "own_bonds_Å": {"C1–C2": 1.44, "C2–H3": 1.09, "C2–C4": 1.48, "C4–H6": 1.1, "C4–C7": 1.48}, "bader_charge_e": -0.67, "bader_charges_e": {"C1": -0.38, "C2": -0.07, "H3": 0.07, "C4": -0.03, "H5": -0.03, "H6": 0.08, "C7": -0.31}, "work_function_eV": {"clean": 5.15, "with_it": 4.68}, "d_band_centre_of_the_bonded_atoms_when_clean_eV": -1.75, "largest_move_of_a_slab_atom_Å": 0.19, "wavenumbers_cm-1": "700i 247 281 311 381 419 438 485 528 699 789 848 878 971 1064 1122 1196 1215 1303 2986 3038", "structure_Å": "C1 0.00 0.00 0.15; C2 0.56 -0.47 1.39; H3 0.08 -0.30 2.36; C4 1.87 -1.15 1.34; H5 1.60 -2.52 1.18; H6 2.41 -1.27 2.29; C7 2.65 -0.88 0.10; Rh(s) -0.62 1.34 -1.30; Rh(s) 1.41 -0.36 -1.39; Rh(s) -2.07 -0.39 0.01; Rh(s) -0.04 -2.16 0.18; Rh(s) 2.07 -3.93 0.05; Rh(s) 3.48 -2.10 -1.25; Rh(s) 3.88 0.49 -0.58"}}, "run_times": ["a search for a fragment's poses with the learned potential PET-MAD (79 atoms): 393 s on 16 vCPUs (AMD EPYC).", "a search for a step's saddles with the learned potential PET-MAD (79 atoms): 747 s on 16 vCPUs (AMD EPYC).", "rev-vdW-DF2 search for a saddle and its ends in our DFT code, with the learned potential PET-MAD choosing the steps (79 atoms): 1,193 s on 16 vCPUs (Intel Xeon).", "rev-vdW-DF2 relaxation of a slab in our DFT code (72 atoms): 34 s on 16 vCPUs (AMD EPYC).", "rev-vdW-DF2 single point on a slab in our DFT code, with a search for lower electronic states, 3 runs (72 to 79 atoms): 25 to 1,259 s each on 16 vCPUs (AMD EPYC, Intel Xeon).", "r²SCAN+rVV10 single point on a slab in our DFT code, with a search for lower electronic states, 2 runs (72 to 79 atoms): 122 to 313 s each on 16 vCPUs (AMD EPYC, Intel Xeon).", "optB88-vdW single point on a slab in our DFT code, with a search for lower electronic states, 2 runs (72 to 79 atoms): 38 to 60 s each on 16 vCPUs (AMD EPYC).", "RPBE single point on a slab in our DFT code, with a search for lower electronic states, 2 runs (72 to 79 atoms): 29 to 52 s each on 16 vCPUs (AMD EPYC).", "searches for saddles and their ends with a learned potential, and not DFT (79 atoms): 31 s on one shared H100.", "rev-vdW-DF2 force constants of an adsorbate by finite differences in our DFT code, 2 runs (79 atoms): 698 to 941 s each on 16 vCPUs (Intel Xeon)."]}